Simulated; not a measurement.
{"material": "amorphous La₄₅Al₃₉Hf₁₆ oxide", "nominal_atomic_percent": {"Al": 15.12, "Hf": 6.2, "La": 17.44, "O": 61.24}, "how_its_cells_were_made": "The learned potential PET-MAD-S 1.6 cooled 6 melts of about 98 atoms (starting temperature 3400 to 4100 K) at 75 to 91 K/ps, with its pressure corrected to DFT's, to 45% of their starting temperature, and then to 300 K in a few ps. VASP, in r²SCAN+rVV10 without spin, then relaxed each glass's atoms and volume at 0 K. Springs kept the hot anions from pairing. So fast a quench leaves more disorder than a real glass has, and the composition may really crystallise or unmix.", "cell": "Number 5 of 6. One cell's values scatter about the glass's.", "atoms_in_the_cell": {"Al": 14, "Hf": 6, "La": 18, "O": 60}, "structure": {"method": "A learned potential's quench, last relaxed in r²SCAN+rVV10 by our DFT code.", "cubic_cell_side_angstrom": 11.091, "positions_angstrom": {"Al": [[5.45, 9.33, 10.69], [6.41, 0.58, 9.28], [6.93, 4.32, 6.13], [5.48, 0.15, 1.59], [10.35, 8.07, 0.33], [4.87, 8.31, 2.69], [2.11, 4.3, 5.42], [8.34, 1.27, 2.42], [2.8, 4.87, 8.41], [5.93, 2.53, 3.57], [9.06, 9.44, 8.6], [6.25, 5.35, 3.1], [8.15, 10.69, 0.32], [0.46, 9.52, 6.47]], "Hf": [[6.27, 9.74, 6.76], [5.36, 3.62, 9.55], [3.12, 1.75, 10.4], [0.44, 7.32, 8.75], [7.7, 7.17, 1.29], [0.13, 1.52, 1.72]], "La": [[3.3, 9.92, 8.25], [2.0, 9.82, 0.84], [8.18, 3.58, 0.2], [9.36, 9.59, 3.21], [1.09, 7.2, 3.59], [3.22, 10.29, 4.39], [8.68, 7.32, 5.66], [6.43, 6.73, 8.67], [4.45, 2.08, 6.76], [4.17, 6.79, 5.41], [9.68, 4.15, 3.66], [10.01, 4.32, 7.48], [3.74, 6.55, 0.33], [10.69, 1.01, 9.32], [8.35, 1.17, 5.97], [2.97, 3.36, 2.44], [0.66, 1.61, 5.17], [0.36, 4.8, 0.09]], "O": [[3.74, 8.78, 10.39], [8.77, 9.06, 0.8], [7.71, 9.99, 5.39], [0.14, 11.06, 0.41], [6.48, 5.55, 4.84], [7.69, 5.25, 2.1], [10.12, 6.21, 4.23], [0.44, 3.97, 5.73], [4.14, 5.62, 9.29], [3.12, 3.18, 8.74], [5.07, 8.77, 4.33], [2.43, 8.27, 5.13], [9.48, 6.48, 0.51], [5.5, 6.72, 2.23], [6.37, 11.0, 11.03], [7.52, 2.69, 2.83], [1.65, 10.82, 6.16], [1.45, 0.3, 2.84], [10.29, 6.73, 7.37], [5.7, 9.9, 8.94], [0.79, 2.89, 3.21], [1.47, 2.44, 0.43], [10.7, 8.9, 5.05], [7.8, 8.58, 7.74], [8.54, 3.57, 5.71], [2.19, 5.27, 1.32], [6.83, 0.56, 7.49], [5.25, 9.48, 1.49], [6.92, 2.29, 9.8], [0.95, 7.45, 10.79], [10.14, 3.4, 1.48], [0.03, 8.55, 1.91], [10.04, 3.4, 9.69], [5.16, 8.01, 7.1], [7.93, 7.85, 3.11], [9.02, 1.16, 0.8], [6.41, 7.82, 10.85], [9.71, 1.05, 3.51], [4.71, 1.31, 9.09], [7.35, 10.97, 2.19], [8.51, 10.79, 9.62], [6.2, 2.64, 5.3], [5.16, 4.0, 3.02], [10.26, 10.17, 7.54], [1.44, 8.57, 7.69], [4.51, 10.78, 6.35], [3.84, 0.5, 0.7], [2.97, 5.11, 6.71], [1.2, 5.4, 8.92], [5.02, 1.14, 3.02], [5.77, 3.97, 7.53], [10.26, 1.86, 7.12], [3.1, 8.2, 2.36], [10.03, 8.41, 9.65], [2.56, 5.33, 4.09], [1.96, 0.34, 9.44], [7.82, 5.6, 7.14], [2.82, 2.66, 5.17], [4.24, 3.31, 0.13], [6.59, 4.99, 10.3]]}}, "density": {"method": "The volume that VASP's r²SCAN+rVV10 gave after the learned potential's quench.", "known_error": "It was 4% from the measured density (root mean square) in 45 oxide glasses and dense films.", "g_per_cm3": 5.98}, "thermal_conductivity": {"method": "Calculated by the harmonic theory of Allen and Feldman, in r²SCAN+rVV10 without spin, by our plane-wave PAW DFT code. That relaxed the cell's atoms again at its volume, to 0.003 eV/Å, and found its force constants by perturbation theory, at 500 eV and Γ. They were interpolated to 4×4×4 wavevectors, with the long-ranged forces of the Born charges. A mode's diffusivity sums its couplings to the others by the heat flux, and we gave that sum's delta function a Gaussian's standard deviation of 1.1 meV, which is four spacings of the lower half of the modes. The modes have Bose–Einstein statistics, and the structure is frozen at every temperature. Anharmonicity, the long free paths of sound waves, any electrons' heat and a film's interfaces are left out.", "known_error": "It usually reads low, and it failed its check on films. For about 55 bulk oxide glasses at room temperature, it gave a median 0.8 of the measured value, and 0.65 to 1.1 for eight in ten. About a quarter of those were measured as diffusivities, which we multiplied by our own heat capacities. For 19 oxide and nitride films the median was 0.8 too, but that range was 0.5 to 1.6, and it predicted the changes between one laboratory's films no better than assuming none. In–Zn and In–Ga–Zn oxides read 0.45 to 0.75, and no oxide of Hf or Zr could be checked. Other temperatures are nearly unchecked, and the cold values can be much lower still, as Si₃N₄'s was at 100 K.", "at_300_k_w_per_m_k": 0.784, "along_x_y_and_z_at_300_k_w_per_m_k": [0.778, 0.764, 0.809], "by_temperature_w_per_m_k": {"100 K": 0.394, "150 K": 0.545, "200 K": 0.654, "250 K": 0.73, "300 K": 0.784, "400 K": 0.849, "500 K": 0.886, "600 K": 0.907}}, "dielectric_response": {"method": "Perturbation theory in r²SCAN+rVV10 by our DFT code, on a shifted 2×2×2 mesh, with the ions' part from the harmonic modes at Γ. One soft mode can dominate that part in a cell.", "known_error": "These weren't themselves checked against measurements. In 356 oxide cells both constants were a median 2% above those of a method in VASP, whose static constant erred by about 25% against measured oxides. That one was 1.6 to 1.8 times too high for five of nine films with much La or Zr, and only 0.4 to 0.6 of the four highest measured constants, those of Nb₂O₅, SrTa₂O₆, LaLuO₃ and a bismuth borate.", "electronic_dielectric_constant": 3.83, "static_dielectric_constant": 19.2, "mean_born_charges_e": {"Al": 2.78, "Hf": 4.54, "La": 4.08, "O": -2.33}}, "run_times": ["r²SCAN+rVV10 relaxation, perturbation theory with a field and Allen–Feldman sums in our DFT code (98 atoms): 558 s on 16 vCPUs (AMD EPYC)."]}